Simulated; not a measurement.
{"formula": "ZrTiFe", "space_group": "Imma", "property": "magnetocrystalline anisotropy and orbital moments", "method": {"name": "r²SCAN with spin–orbit coupling, in the projected form, by second variation, summed by tetrahedra, without the spins' canting", "program": "dft", "known_error": "On 20 ferromagnetic metals in our tests, given their measured structures and orders, it had the measured easy direction for 16 and the anisotropy constant within a factor of two for 10, but another order can reverse its sign. r²SCAN has no unique form for spins that can tilt. On 60 random magnets with small cells, in the DFT code but with smearing, older PAW data and coarser k-meshes, the spin–orbit part in its multicollinear form, which we trust less, differed from the projected form's by a median of 21%, and had the other sign for 6."}, "notes": ["The anisotropy is for 0 K, and includes the dipolar energy. We haven't tested the orbital moments against measurements.", "The remaining notes are on the crystal's structure and ground state.", "r²SCAN puts the magnetic metals Cr, Fe and Co too low in energy beside many of their compounds, so one that has been made can seem unstable, most of all where that element is among its competing phases.", "r²SCAN can give a metal moments that are too large, or that the real one lacks, and can choose the wrong order."], "caution": "Some of these results are doubtful; see the notes after them.", "structure": {"cell": {"a": 5.209, "b": 5.462, "c": 7.126}, "sites": [["Zr", "4e", 0, 0.25, 0.6178], ["Ti", "4a", 0, 0, 0], ["Fe", "4c", 0.25, 0.25, 0.25]], "relaxed_in": "r²SCAN", "starting_structure": "a calculated one from the Alexandria database"}, "values": {"anisotropy_constant_MJ_per_m3": 0.024, "anisotropy_energy_meV_per_magnetic_atom": 0.0077, "easy_axis": "b", "hard_axis": "a", "direction_is_clear_of_the_k_point_error": false, "orbital_moments_μB": {"spins along b": {"Zr": -0.008, "Ti": -0.018, "Fe": 0.044}, "spins along c": {"Zr": -0.011, "Ti": -0.015, "Fe": 0.044}}}, "ground_state": {"method": "r²SCAN", "program": "dft", "energy_above_hull_meV_per_atom": 42, "magnetic_order": "ferrimagnetic"}, "notes_on_the_results": {"notes": ["Spin–orbit coupling is added to the collinear state by second variation. In r²SCAN the spin moments within atomic spheres are Zr −0.44, Ti −0.72, Fe 2.18 μB. The magnetic atoms are taken to be those of Fe.", "The easiest direction comes out as b. Spins along c cost 0.0077 meV per magnetic atom more, and along a, the hardest, 0.0577. The barrier between the first two is K = 0.0243 MJ/m³, to within about 0.0131 from the k-points and how they are summed. K is too near its error, so which direction is easier isn't settled.", "In meV per magnetic atom, the energy along c less that along b is made of −0.0057 from spin–orbit coupling in second variation with smearing, −0.0020 from removing the smearing and +0.0154 from the dipolar fields between the atoms (without a sample's shape). Half the change in each element's spin–orbit energy is Zr −0.0580, Ti +0.0040, Fe +0.0487. That splits what two elements cause together equally between them, and would add up to the first part if second order were exact.", "Orbital moments are means over a site's atoms, projected on orthogonalised (Löwdin) atomic orbitals, in second variation, and positive where parallel to the atom's spin.", "The elements' parts nearly cancel, so second variation may be far off a self-consistent result.", "The dipolar part is summed over the spin density of the run without spin–orbit coupling. It leaves out each atom's field on itself, taking an atom to be all the points that lie nearest to it. With touching spheres as the atoms, it would be +0.0168 meV per magnetic atom, in place of +0.0154.", "In its projected form, r²SCAN sees the spin density only along the direction that is being tested, so a tilt of the spins away from that direction has no exchange field. Symmetry lets the spins cant when they lie along some of these directions. The projected form leaves out the energy of that canting, which can exceed the whole anisotropy, and reverse its sign.", "The finest k-mesh has 2,744 points. The directions' energies are summed on it by tetrahedra, which have no smearing but converge more slowly with the k-mesh. The density, the spin and orbital moments and the elements' shares have a Gaussian smearing of 0.1 eV. The PAW data and the cutoff, of 561 eV, are the defaults of the DFT code."]}, "run_times": {"this_property": ["r²SCAN single point (6 atoms, 7×7×7 k-mesh, spin-polarised): 15 s on 4 vCPUs (Intel Xeon).", "NumPy and SciPy, dipolar sum over the spin density: 3 s on 4 vCPUs (Intel Xeon).", "r²SCAN single point with force-theorem magnetic anisotropy, continued from the converged state (6 atoms, 7×7×7 k-mesh, 14×14×14 k-mesh for the non-self-consistent bands, spin-polarised): 2.2 min on 4 vCPUs (Intel Xeon).", "Together these used 10 vCPU-minutes."]}}